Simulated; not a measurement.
{"formula": "Gd2O3", "space_group": "P-3m1", "property": "dielectric response", "method": {"name": "PBEsol perturbation theory, at 0 K, in its magnetic order and averaged over that order's domains", "program": "dft", "known_error": "In our tests of PBEsol on magnetic insulators, nearly all with a U, the electronic permittivity was typically 17% above the measured one (17 crystals, whose mean errors ran from 5 to 40%), and the static one typically 15% off, mostly too high, and at worst by about 43% (19, many measured at room temperature)."}, "notes": ["The indices and the reflectance, at normal incidence, hold well below the gap and above the vibrations, and the polarisability is by Clausius and Mossotti's relation. A single permittivity is a mean over directions, and the single index and the reflectance follow from the mean electronic permittivity. The principal indices are listed lowest first, and the birefringence is their spread.", "Tensors have x along a and y in the plane of a and b, and a Born tensor is that of the atom at its site's listed position, with a row for each direction of the field. An element's sites are numbered in the structure's order.", "The listed frequencies are harmonic, at Γ and transverse, with each degenerate set given once. Stability away from Γ wasn't calculated.", "The remaining notes are on the crystal's structure and ground state.", "A real form can lie above another if it is made at high pressure or temperature. DFT can also misrank two forms, as r²SCAN puts rutile above anatase, and hcp Co above bcc.", "The gap in r²SCAN is typically 20 to 30% too narrow, by our tests.", "r²SCAN can choose the wrong magnetic order, or give one to a crystal that really has none."], "caution": "The crystal's structure or ground state is in some doubt; see the notes after the results.", "values": {"static_permittivity": 22.5, "electronic_permittivity": 5.04, "ionic_permittivity": 17.5, "refractive_index": 2.24, "principal_refractive_indices": [2.218, 2.258, 2.258], "birefringence": 0.041, "reflectance_below_the_gap": 0.147, "electronic_polarisability_Å3_per_formula_unit": 9.48, "static_permittivity_tensor": [[22.6, 0, 0], [0, 22.6, 0], [0, 0, 22.3]], "electronic_permittivity_tensor": [[5.1, 0, 0], [0, 5.1, 0], [0, 0, 4.92]], "born_charges_e": [{"site": "Gd", "mean": 3.93, "tensor": [[4.05, 0, 0], [0, 4.05, 0], [0, 0, 3.69]]}, {"site": "O1", "mean": -2.58, "tensor": [[-2.64, 0, 0], [0, -2.64, 0], [0, 0, -2.46]]}, {"site": "O2", "mean": -2.64, "tensor": [[-2.73, 0, 0], [0, -2.73, 0], [0, 0, -2.46]]}], "infrared_active_frequencies_cm-1": [208, 226, 427, 467], "permittivity_that_each_adds": [9.96, 5.7, 1.73, 0.08], "other_optical_frequencies_cm-1": [103, 188, 443, 471], "highest_polar_longitudinal_frequency_cm-1": 586}, "measured": ["Measured on Gd2O3 (phase not stated): electronic permittivity 4.4 (from n squared).", "Measured on Gd2O3 (Ia-3): electronic permittivity 4.41 (square of refractive index).", "Measured on Gd2O3 (Ia-3): highest zone-centre phonon 569 cm⁻¹ (powder, Raman).", "Measured on Gd2O3 (cubic, Ia-3): refractive index 1.96 (single crystal, at 589 nm, 298 K).", "Measured on Gd2O3 (C, Ia-3): refractive index 1.977 (at 589 nm).", "Measured on Gd2O3 (Ia-3): static permittivity 13.6 (polycrystal, 298 K).", "Measured on Gd2O3 (Ia-3): static permittivity 23.", "Measured on Gd2O3 (Ia-3): static permittivity 12 (approximate)."], "structure": {"cell": {"a": 3.726, "c": 5.903}, "sites": [["Gd", "2d", "1/3", "2/3", 0.2481], ["O", "1a", 0, 0, 0], ["O", "2d", "1/3", "2/3", 0.6458]], "relaxed_in": "r²SCAN", "starting_structure": "a calculated one from the Materials Project"}, "ground_state": {"method": "r²SCAN", "program": "dft", "energy_above_hull_meV_per_atom": 30, "magnetic_order": "antiferromagnetic"}, "notes_on_the_results": {"notes": ["Perturbation theory here doesn't take r²SCAN with spin, so the crystal was relaxed again in PBEsol. These results are for that crystal, and the structure that is given is the one from which it began. The new cell is 2.5% smaller, and its gap on the k-mesh is 3.31 eV.", "Of the 17.5 that the ions add to the mean permittivity, 9.96 comes from the vibration at 208 cm⁻¹ (kinetic energy 92% O), 5.70 from that at 226 cm⁻¹ (88% O and 12% Gd) and 1.73 from that at 427 cm⁻¹ (95% O). The polar vibrations' mean frequency, weighted by what each adds and taken over inverse squares, is 223 cm⁻¹.", "The lowest optical vibration's kinetic energy is 97% Gd, and the highest one's 97% O.", "The structure's symmetry forbids piezoelectricity.", "The remaining notes are on the crystal's structure and ground state.", "The crystal lies 30 meV per atom above another structure of this formula, a measured one (COD 4004084) in space group Ia-3."]}, "run_times": {"this_property": ["PBEsol single point, 2 runs (10 atoms, spin-polarised): 5 s (60 k-points) and 23 s (288 k-points) on 4 vCPUs (AMD EPYC).", "PBEsol relaxation (10 atoms, 60 k-points, spin-polarised, 7 steps): 32 s on 4 vCPUs (AMD EPYC).", "PBEsol single point with band energies (10 atoms, 288 k-points, bands at 112 k-points, spin-polarised): 11 s on 16 vCPUs (AMD EPYC).", "PBEsol single point with band energies (10 atoms, 288 k-points, bands at 13 k-points, spin-polarised): 30 s on 4 vCPUs (AMD EPYC).", "PBEsol DFPT Γ-point phonons, permittivity and Born charges with their ground state (10 atoms, 72 k-points, 288-point k-mesh for the field's response in a reduced basis, spin-polarised): 2.3 min on 16 vCPUs (AMD EPYC).", "Together these used 45 vCPU-minutes."]}}